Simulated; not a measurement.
{"formula": "LiTl2PS4", "space_group": "Fddd", "property": "spin–orbit splittings at the band edges", "method": {"name": "r²SCAN with spin–orbit coupling", "program": "dft", "known_error": "In our tests on 11 semiconductors with no atom heavier than tellurium, r²SCAN's split-off energies were typically 5% under the measured ones (in Carrier and Wei, arXiv:cond-mat/0403409), while its gaps are usually too narrow, and its spin splittings have had only one test against measurement (Sakano et al., arXiv:1205.3005)."}, "notes": ["The bands, and so the gap, were made self-consistent with spin–orbit coupling, with no atom moved.", "The crystal has an inversion, which with time reversal keeps every level twofold, so no band's spins are split.", "Coordinates of k are in the reciprocal axes of the conventional cell.", "The remaining notes are on the crystal's structure and ground state.", "The gap in r²SCAN+rVV10 is typically 20 to 30% too narrow, by our tests.", "With spin–orbit coupling a gap in r²SCAN+rVV10 is usually too narrow, so it needn't be nearer the real one than the gap without."], "structure": {"origin_choice": 2, "cell": {"a": 5.787, "b": 12.035, "c": 22.914}, "sites": [["Li", "8a", 0.125, 0.125, 0.125], ["Tl", "16g", 0.125, 0.125, 0.3098], ["P", "8b", 0.125, 0.125, 0.625], ["S", "32h", 0.0815, 0.2756, 0.8245]], "relaxed_in": "r²SCAN+rVV10", "starting_structure": "a calculated one from the Alexandria database"}, "values": {"r²SCAN_gap_without_the_coupling_eV": 2.19, "r²SCAN_gap_with_the_coupling_eV": 2.05, "valence_top_at": "near k = (0, 0, 0.33)", "conduction_bottom_at": "near k = (0, 0.58, 0)", "valence_spin_splitting_meV": 0, "valence_spin_splitting_coefficient_α_eV_Å": 0, "conduction_spin_splitting_meV": 0, "conduction_spin_splitting_coefficient_α_eV_Å": 0}, "ground_state": {"method": "r²SCAN+rVV10", "program": "dft", "energy_above_hull_meV_per_atom": 57, "magnetic_order": "none"}, "notes_on_the_results": {"notes": ["Without the coupling, the valence edge at Γ has three levels within 248 meV. With it, the second pair of levels there lies 185 meV lower than the first, and the third 243 meV lower. The closest fit to one threefold level has a split-off energy of under 1 meV. That doesn't count as a value, since the fit misses one of the levels by 3.7 meV.", "Without the coupling, the conduction edge isn't a threefold level that lies clear of the other bands, so it gets no split-off energy."]}, "run_times": {"this_property": ["r²SCAN single point, 2 runs (16 atoms): 10 s (20 k-points) and 19 s (120 k-points) on 4 vCPUs (Intel Xeon).", "r²SCAN single point with band energies, 2 runs (16 atoms, 20 k-points): 5 s (bands at 35 k-points) and 7 s (bands at 43 k-points) on 16 vCPUs.", "r²SCAN single point with band energies (16 atoms, 20 k-points, bands at 7 k-points): 12 s on 4 vCPUs (Intel Xeon).", "r²SCAN+SOC single point with band energies (16 atoms, 20 k-points, with a search for the band edges over many further k-points): 23 s on 16 vCPUs (Intel Xeon).", "Together these used 12 vCPU-minutes."]}}